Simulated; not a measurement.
{"formula": "Li3MnF5", "space_group": "P-1", "property": "refractive index and optical absorption", "method": {"name": "r²SCAN+U by independent particles, moved to HSE06's gap, without excitons, local fields, phonons or spin–orbit coupling", "program": "dft", "known_error": "We have no test on magnets, and in our tests on 54 other crystals with direct gaps over 1.2 eV, it missed the refractive index measured below the gap by 3% on average."}, "notes": ["In a magnet one shift for all transitions is crude, and those within an ion's own shell, which colour many such crystals, are missing.", "The onsets share the error of HSE06's gap. We have no test on such salts of divalent manganese, and in our tests on ten ionic halides without moments, to which it gave 4 to 6 eV, HSE06 was 1.1 to 2.6 eV narrower than the measured band gap.", "The remaining notes are on the crystal's structure and ground state.", "In our tests on five chlorides and bromides, the gap in r²SCAN with a U was up to 1.5 eV too narrow. We have tested no fluoride, whose gap may be several eV too narrow.", "r²SCAN+U can choose the wrong magnetic order, or give one to a crystal that really has none."], "values": {"refractive_index_at_long_wavelengths": 1.42, "electronic_permittivity": 2.03, "refractive_index_at_589_nm": 1.43, "birefringence_at_long_wavelengths": 0.007, "birefringence_at_589_nm": 0.007, "abbe_number": 90, "onset_of_direct_absorption_at_1_per_μm_eV": 6.33, "onset_above_band_gap_eV": 0.58, "onset_of_direct_absorption_at_10_per_μm_eV": 9.28, "direct_absorption_at_589_nm_per_μm": 0, "efficiency_of_an_ideal_solar_cell_0.5_μm_thick_by_direct_absorption_percent": 0.0}, "structure": {"cell": {"a": 5.033, "b": 5.569, "c": 7.713, "alpha": 96.74, "beta": 108.17, "gamma": 111.68}, "sites": [["Li", "2i", 0.0616, 0.4406, 0.7019], ["Li", "2i", 0.3168, 0.5424, 0.0907], ["Li", "2i", 0.3317, 0.9738, 0.7016], ["Mn", "1a", 0, 0, 0], ["Mn", "1h", 0.5, 0.5, 0.5], ["F", "2i", 0.0417, 0.2858, 0.4605], ["F", "2i", 0.1215, 0.7029, 0.9261], ["F", "2i", 0.2513, 0.2516, 0.8613], ["F", "2i", 0.3656, 0.737, 0.329], ["F", "2i", 0.4452, 0.2548, 0.2394]], "relaxed_in": "r²SCAN+U (U = 1.7 eV on Mn)", "starting_structure": "a calculated one from the Alexandria database"}, "ground_state": {"method": "r²SCAN+U", "program": "dft", "energy_above_hull_meV_per_atom": 59, "magnetic_order": "ferrimagnetic"}, "notes_on_the_results": {"notes": ["Every transition is moved up by 1.15 eV, which makes the least direct gap 5.80 eV, as in HSE06. The band gap in HSE06 is 5.76 eV, and without phonons nothing is absorbed between the two.", "The transition across r²SCAN+U's least direct gap, at Γ, is forbidden or nearly so: its Kane energy 2|p|²/m is under 0.01 eV. The first transition at that point whose mean Kane energy is 1 eV or more lies 2.99 eV higher.", "Direct absorption that is under 1 per μm, but can still matter in a thick piece, begins at the least direct gap of 5.80 eV.", "Some polarisation reaches 1 per μm at 6.28 eV, and at 6.90 eV all of them do, a spread of 0.62 eV. The first polarisation lies at 39° from b and the last at 47° from b, 48° apart. In between, the strongest absorption falls back to 0.42 per μm, at 6.44 eV.", "Up to 13 eV, the mean ε₂, smoothed by 0.1 eV, has peaks of 1.5 at 10.6 eV and 1.6 at 11.6 eV.", "The remaining notes are on the crystal's structure and ground state.", "Its opposed Mn moments are equal, as in an antiferromagnet, and it counts as ferrimagnetic only because no symmetry relates their sites."]}, "run_times": {"this_property": ["HSE06 single point with band energies (18 atoms, 40 k-points, bands at 4 k-points, spin-polarised): 32 s on 16 vCPUs (Intel Xeon).", "r²SCAN+U single point with independent-particle optics (18 atoms, 252 k-points, 114 bands, k·p interpolation between the k-points, spin-polarised): 52 s on 16 vCPUs (Intel Xeon).", "r²SCAN+U single point with independent-particle optics (18 atoms, 252 k-points, 1 k-point for the optics, 41 empty bands, spin-polarised): 58 s on 16 vCPUs (Intel Xeon).", "Together these used 38 vCPU-minutes."]}}